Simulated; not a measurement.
{"formula": "ScZrB24", "space_group": "R-3m", "property": "electric field gradients and quadrupole couplings", "method": {"name": "r²SCAN", "program": "dft", "known_error": "In our tests on 74 crystals, 83 quadrupole couplings of various elements lay typically 10% from the measured ones, and within 25% four times in five, though small ones can be far off."}, "notes": ["The gradients are for atoms at rest. Vzz is the tensor's principal value of largest size. A coupling is the size of eQVzz/h, for the isotope's tabulated quadrupole moment Q (Stone, IAEA, INDC(NDS)-0833, 2021). A site's number counts its element's sites in the structure's order."], "caution": "Some of these results are doubtful; see the notes after them.", "values": {"sites": {"Sc": {"Vzz_1e21_V_per_m2": 0.06, "asymmetry": 0.0, "isotope": "45Sc", "quadrupole_coupling_size_MHz": 0.318, "highest_NQR_line_MHz": 0.068}, "Zr": {"Vzz_1e21_V_per_m2": -0.18, "asymmetry": 0.0, "isotope": "91Zr", "quadrupole_coupling_size_MHz": 0.754, "highest_NQR_line_MHz": 0.226}, "B1": {"Vzz_1e21_V_per_m2": 1.21, "asymmetry": 0.94, "Vzz_axis": "at right angles to c", "isotope": "11B", "quadrupole_coupling_size_MHz": 1.19, "highest_NQR_line_MHz": 0.678}, "B2": {"Vzz_1e21_V_per_m2": 1.2, "asymmetry": 0.88, "Vzz_axis": "at right angles to c", "isotope": "11B", "quadrupole_coupling_size_MHz": 1.18, "highest_NQR_line_MHz": 0.661}, "B3": {"Vzz_1e21_V_per_m2": 1.21, "asymmetry": 0.9, "Vzz_axis": "at 89° to its shortest bond (to B)", "isotope": "11B", "quadrupole_coupling_size_MHz": 1.18, "highest_NQR_line_MHz": 0.667}}}, "structure": {"cell": {"a": 5.23, "c": 25.614}, "sites": [["Sc", "3a", 0, 0, 0], ["Zr", "3b", 0, 0, 0.5], ["B", "18h", 0.1129, 0.8871, 0.3065], ["B", "18h", 0.1131, 0.8869, 0.8065], ["B", "36i", 0.0002, 0.339, 0.7499]], "relaxed_in": "r²SCAN", "starting_structure": "a calculated one from the Alexandria database"}, "ground_state": {"method": "r²SCAN", "program": "dft", "energy_above_hull_meV_per_atom": 9, "magnetic_order": "none"}, "notes_on_the_results": {"notes": ["By Löwdin's projections, B1's p orbital along the axis of Vzz holds 0.74 electrons, and the two across it 0.83 each on average; B2's p orbital along the axis of Vzz holds 0.74 electrons, and the two across it 0.83 each on average; B3's p orbital along the axis of Vzz holds 0.74 electrons, and the two across it 0.83 each on average. These counts move charge from anions to cations, so they compare only between sites with like neighbours, and to about 0.03 electron. In our tests an imbalance of under 0.2 electron followed the gradient poorly.", "At Sc and Zr, a coarser mesh of k-points may change the gradient by up to a quarter, or by 0.04 × 10²¹ V/m² where it is small.", "Where the asymmetry is near 1, Vzz's sign and axis say little."]}, "run_times": {"this_property": ["r²SCAN single point with electric field gradients (26 atoms, 500 k-points): 6 s on 16 vCPUs (AMD EPYC).", "r²SCAN single point with electric field gradients (26 atoms, 256 k-points): 10 s on 4 vCPUs (AMD EPYC).", "r²SCAN single point (26 atoms, 500 k-points): 9 s on 16 vCPUs (AMD EPYC).", "Together these used 4.7 vCPU-minutes."]}}